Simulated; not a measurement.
{"formula": "C12H12MnN10O2S2", "space_group": "P2_1/c", "property": "magnetic ordering temperature, exchange couplings and magnons", "method": {"name": "r²SCAN+rVV10 fit to collinear orders' energies, with a classical Monte Carlo", "program": "The DFT code and UppASD 6.0.2", "known_error": "On insulators in our tests, it came within a quarter of the measured ordering temperature for 8 of 17, and was mostly too high."}, "notes": ["These values belong to the calculated collinear order, which may well not be the real one, and another order would have others.", "The couplings are from the energies of collinear orders, with the relaxed crystal held. 11 runs were made, in cells of up to 156 atoms. The k-meshes have 6 to 12 points.", "The Curie–Weiss temperature is much rougher than an ordering temperature, and can have the wrong sign where couplings compete.", "With the same couplings, quantum spins S would have mean-field and Curie–Weiss temperatures (S + 1)/S times as large as these classical ones.", "For Cr, Mn, Fe and Ni, r²SCAN's couplings are about 1.2 to 2.2 times too strong (judging by Alaei et al., arXiv:2504.15764). Classical spins order too low, which partly hides that in the temperature.", "The remaining notes are on the crystal's structure and ground state.", "Without a U, the gap in r²SCAN+rVV10 of a compound with moments on an open d shell can be several times too narrow.", "r²SCAN+rVV10 can choose the wrong magnetic order, or give one to a crystal that really has none."], "caution": "Some of these results are doubtful; see the notes after them.", "values": {"neel_temperature_K": null}, "structure": {"cell": {"a": 8.078, "b": 12.871, "c": 9.707, "beta": 121.21}, "sites": [["Mn", "2a", 0, 0, 0], ["C", "4e", 0.0973, 0.1457, 0.7821], ["C", "4e", 0.129, 0.5448, 0.8749], ["C", "4e", 0.1851, 0.6114, 0.1252], ["C", "4e", 0.3212, 0.6649, 0.5171], ["C", "4e", 0.3302, 0.5395, 0.1988], ["C", "4e", 0.3658, 0.0285, 0.6036], ["O", "4e", 0.2102, 0.1218, 0.148], ["N", "4e", 0.0116, 0.5664, 0.7186], ["N", "4e", 0.0601, 0.1766, 0.6382], ["N", "4e", 0.0845, 0.6118, 0.9626], ["N", "4e", 0.2354, 0.6004, 0.5412], ["N", "4e", 0.2673, 0.0268, 0.4438], ["H", "4e", 0.1586, 0.1923, 0.1352], ["H", "4e", 0.2119, 0.181, 0.8912], ["H", "4e", 0.1483, 0.6691, 0.1862], ["H", "4e", 0.2703, 0.1061, 0.2625], ["H", "4e", 0.419, 0.5368, 0.3286], ["H", "4e", 0.4807, 0.0855, 0.6619], ["S", "4e", 0.4372, 0.7528, 0.4805]], "relaxed_in": "r²SCAN+rVV10", "starting_structure": "a measured one from the Crystallography Open Database"}, "ground_state": {"method": "r²SCAN+rVV10", "program": "dft", "energy_above_hull_meV_per_atom": 224, "magnetic_order": "antiferromagnetic", "kind_of_order_is_decided_in_this_method": false}, "notes_on_the_results": {"notes": ["The fit is too poor for any of the figures below to be given as a value. Such a misfit comes from couplings of more than two spins, from orbitals that are filled differently in different orders, or from longer couplings than could be fitted.", "They are fitted to E = −Σ J e·e over pairs of unit vectors, so a positive J favours parallel spins. There are 3 couplings, out to 8.8 Å, which take in those of longer bonds. Of the couplings, 2 are too small to tell from none, and taken as none. The fit misses the energies by 0.07 meV per spin, where those energies span 0.24 meV per spin. The spins are Mn 5.0 μB, by the orders' net moments.", "The chief couplings in meV, each with the first atom's number of such neighbours: Mn–Mn −0.05 (2 at 8.08 Å).", "All of one atom's couplings add up to: Mn −0.11 meV.", "Cooled in UppASD, the model ends in a spiral or canted state, 0.11 meV per spin below this order. In that state the Mn–Mn pairs at 8.08 Å that are parallel in this order have a mean cosine of −1.00. The gain is under twice what the fit misses its own energies by, so it doesn't show which state is really lower.", "In a classical Monte Carlo (UppASD) it is disordered even at a twenty-fifth of the 0.42 K of mean field, so no ordering temperature or magnons are given. Its couplings of over a twentieth of the strongest join the spins only into chains. The Curie–Weiss temperature is −0.42 K for these classical spins.", "The remaining notes are on the crystal's structure and ground state.", "Its volume ends 7% smaller and its cell's a ends 7% shorter than in the measured structure from which it began. The calculation leaves out thermal and zero-point expansion.", "The magnetic order is undecided, since the lowest states are too close to rank with confidence. The spins lie 8.1 Å or more apart and hardly couple, so they would be paramagnetic at all but the lowest temperatures."]}, "run_times": {"this_property": ["r²SCAN+rVV10 single point, 11 runs (spin-polarised): from 21 s (78 atoms, 12 k-points) to 77 s (156 atoms, 9 k-points) on 16 vCPUs (Intel Xeon), summing to 8.6 min.", "UppASD, classical Heisenberg Monte Carlo temperature scan with the model's ground state (2 spins and 2 couplings per cell, supercells of some thousands of spins): 14 s on 16 vCPUs (AMD EPYC).", "Together these used 2.4 vCPU-hours."]}}